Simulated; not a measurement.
{"formula": "Sr2Si5N8", "space_group": "Pmn2_1", "property": "the gap and the moments in a hybrid functional", "method": {"name": "a hybrid functional, starting from the crystal as relaxed in r²SCAN", "program": "dft", "settings": {"hybrid": "r2SCANh"}, "run_in": "r²SCANh", "as_run": ["The DFT code calculated the crystal as relaxed in r²SCAN, with no atom moved, in r²SCANh, which has 10% exact exchange at every range, with the rest of exchange and correlation from r²SCAN."], "in_general": "Bands and any moments are made self-consistent in the hybrid from the ground state's magnetic order, with atoms held and without spin–orbit coupling. The less a crystal screens, the more exact exchange it needs. In our tests against 125 nonmagnetic solids' measured gaps, HSE06 was mostly nearer where PBE0 gave under 5 eV, which averaged 0.5 too wide. PBE0 was nearer above. Beyond 6.5 eV both fell short. The DFT code gives the levels and the moments, and our own scripts find the band edges among them."}, "notes": ["The DFT code calculated the crystal as relaxed in r²SCAN, with no atom moved, in r²SCANh, which has 10% exact exchange at every range, with the rest of exchange and correlation from r²SCAN."], "structure": {"cell": {"a": 5.707, "b": 6.834, "c": 9.331}, "sites": [["Sr", "2a", 0, 0.117, 0], ["Sr", "2a", 0, 0.1285, 0.3682], ["Si", "2a", 0, 0.5801, 0.9071], ["Si", "2a", 0, 0.5982, 0.4663], ["Si", "2a", 0, 0.9453, 0.6907], ["Si", "4b", 0.2482, 0.6672, 0.1854], ["N", "2a", 0, 0.414, 0.5951], ["N", "2a", 0, 0.5746, 0.0965], ["N", "2a", 0, 0.8093, 0.8462], ["N", "2a", 0, 0.8255, 0.5299], ["N", "4b", 0.2473, 0.0872, 0.6964], ["N", "4b", 0.2494, 0.5559, 0.3573]], "relaxed_in": "r²SCAN", "starting_structure": "a calculated one from the Materials Project"}, "values": {"band_gap_by_r²SCANh_in_eV": 4.43}, "notes_on_the_results": {"notes": ["Band gap (r²SCANh): 4.43 eV, indirect, from a point near k = (0, 0.2, 0) to Γ. At their nearest, the two edges' k-points lie 0.18 Å⁻¹ apart. The least direct gap is 4.46 eV, at Γ. r²SCAN's own gap is 3.73 eV, from a point near k = (0, 0.2, 0) to the zone-boundary point k = (0, 0.5, 0), and its least direct gap is 3.76 eV. Here k is in the reciprocal axes of the conventional cell."]}, "run_times": {"this_calculation": ["r²SCANh single point with band energies (30 atoms, 18 k-points, bands at 8 k-points): 25 s on 16 vCPUs (AMD EPYC)."]}}